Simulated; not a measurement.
{"formula": "C11H18O4", "space_group": "P-1", "property": "orbital make-up of the electronic states", "method": {"name": "r²SCAN+rVV10, with Löwdin's projections of the states", "program": "our DFT code", "known_error": "In our tests on 61 crystals, our DFT code and VASP agreed within 0.05 eV on a centre and 1 point on a share nine times in ten, but another choice of orbitals often changes a share by 10 to 60% of itself, and typically moves a centre by 0.1 eV, or by 0.3 for an early metal's d and 0.7 for a metal's p."}, "notes": ["Our DFT code projects the states on free atoms' orbitals, made orthogonal by Löwdin's method, and our own script averages over energy, so counts and shares are approximate.", "A shell's centre is the mean energy of the middle 80% of its filled states, over all its element's atoms, and its marks are the means around their 10% and 90% points. Its count includes its share of the bonds, so a formally empty shell has one too.", "What a shell has below the lowest energy that is counted, as in the 2s bands of N, O and F, is left out, so its count can be short.", "Energies are from the valence-band top, and states are counted down to −12 eV. A shell may have gaps between its marks, so its centre is a mean and needn't be a level. Weight in a distant band can pull a mark far out, and the centre too.", "The shares of the highest filled and the lowest empty state are means over any states that are degenerate with them. Those within 0.3 eV can differ, since a flatter band nearby can outweigh that state.", "The rest of the states lies in shells that aren't named, such as most elements' outer s, or in no orbital, as between the atoms.", "The remaining notes are on the crystal's structure and ground state.", "In a crystal of molecules, the gap in r²SCAN+rVV10 was typically 35 to 45% narrower than by G₀W₀ in our tests."], "structure": {"cell": {"a": 6.827, "b": 6.945, "c": 11.881, "alpha": 105.92, "beta": 98.03, "gamma": 97.56}, "sites": [["C", "2i", 0.0442, 0.231, 0.397], ["C", "2i", 0.0726, 0.6081, 0.2147], ["C", "2i", 0.1553, 0.9052, 0.6249], ["C", "2i", 0.173, 0.6342, 0.114], ["C", "2i", 0.2213, 0.5985, 0.3219], ["C", "2i", 0.2353, 0.2833, 0.0766], ["C", "2i", 0.2816, 0.3893, 0.3041], ["C", "2i", 0.2933, 0.1452, 0.9689], ["C", "2i", 0.369, 0.2964, 0.194], ["C", "2i", 0.4, 0.7736, 0.3593], ["C", "2i", 0.4135, 0.605, 0.7972], ["H", "2i", -0.001, 0.7389, 0.2418], ["H", "2i", 0.0432, 0.5284, 0.8165], ["H", "2i", 0.0783, 0.2317, 0.0791], ["H", "2i", 0.1387, 0.0314, 0.5881], ["H", "2i", 0.137, 0.616, 0.3949], ["H", "2i", 0.1823, 0.1325, 0.8906], ["H", "2i", 0.2211, 0.9634, 0.7191], ["H", "2i", 0.2564, 0.818, 0.5775], ["H", "2i", 0.2923, -0.0054, 0.9799], ["H", "2i", 0.328, 0.569, 0.7069], ["H", "2i", 0.3664, 0.1373, 0.192], ["H", "2i", 0.3481, 0.9188, 0.3875], ["H", "2i", 0.3406, 0.708, 0.8578], ["H", "2i", 0.3857, 0.3931, 0.3838], ["H", "2i", 0.4034, 0.4651, 0.8226], ["H", "2i", 0.4423, 0.2054, 0.9567], ["H", "2i", 0.4803, 0.7784, 0.2867], ["H", "2i", 0.5082, 0.7617, 0.433], ["O", "2i", 0.0979, 0.247, 0.2953], ["O", "2i", 0.1455, 0.3164, 0.4952], ["O", "2i", 0.1908, 0.7908, 0.0866], ["O", "2i", 0.2509, 0.4804, 0.0527]], "relaxed_in": "r²SCAN+rVV10", "starting_structure": "a measured one from the Crystallography Open Database"}, "values": {"filled_shells": {"C 2p": {"electrons_per_atom": 2.8, "centre_eV": -4.18, "lower_mark_eV": -7.9, "upper_mark_eV": -1.6}, "H 1s": {"electrons_per_atom": 0.7, "centre_eV": -4.31, "lower_mark_eV": -9.4, "upper_mark_eV": -1.7}, "O 2p": {"electrons_per_atom": 4.5, "centre_eV": -3.2, "lower_mark_eV": -7.6, "upper_mark_eV": -0.4}}, "shares_within_0.3_eV_of_the_valence_band_top_percent": {"O 2p": 77, "C 2p": 17, "H 1s": 4, "the rest": 3}, "shares_within_0.3_eV_of_the_conduction_band_bottom_percent": {"C 2p": 51, "O 2p": 31, "H 1s": 11, "the rest": 7}, "shares_of_the_highest_filled_state_percent": {"O 2p": 76, "C 2p": 17, "H 1s": 4, "the rest": 3}, "shares_of_the_lowest_empty_state_percent": {"C 2p": 53, "O 2p": 32, "H 1s": 10, "the rest": 5}}, "ground_state": {"method": "r²SCAN+rVV10", "program": "our DFT code", "energy_above_hull_meV_per_atom": 125, "magnetic_order": "none"}, "notes_on_the_results": {"notes": ["The remaining notes are on the crystal's structure and ground state.", "Its volume ends 6% smaller than in the measured structure from which it began. The calculation leaves out thermal and zero-point expansion."]}, "run_times": {"this_property": ["Our DFT code, r²SCAN+rVV10 single point with density of states (66 atoms, 48 k-points, 405-point k-mesh for the density of states): 76 s on 16 vCPUs (AMD EPYC)."]}}